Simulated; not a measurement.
{"formula": "KSnAs", "space_group": "P6_3mc", "property": "Seebeck coefficient against doping and temperature", "of": {"carriers": "holes"}, "method": {"name": "Boltzmann equation at a constant relaxation time, on HSE06's bands with spin–orbit coupling, as our own script fitted them to its levels and r²SCAN's", "program": "The DFT code and BoltzTraP2 26.3.1", "known_error": "In our tests on 16 doped crystals with gaps under 1 eV in r²SCAN, it missed 66 measured coefficients by 20 μV/K in the median, and nine in ten by under 70. Our checks add no k-points between the lines that a note describes, so a value can occasionally be off by several times what they show, above all where many bands cross near an edge, as in a supercell."}, "notes": ["Each mass is that of one parabolic band with as many holes and the same conductivity or Seebeck coefficient. Those are of the holes alone, and count the undoped crystal's own among them.", "The values without an axis are for grains of all orientations side by side.", "While one sign of carrier conducts, the coefficient depends on how the relaxation time changes with energy, and not on its length. The second set of values has scattering in proportion to the density of states, which in doped crystals missed measurements by more, nearly always falling short, and sometimes had the wrong sign.", "The highest power factor is sought among the dopings of 10¹⁷ to 10²¹ per cm³ that give the coefficient the carriers' own sign, and leave the Fermi level within 0.5 eV of the gap.", "Doping only moves the Fermi level in the static crystal's bands, which is crude at 10²¹ per cm³. Phonon drag and polarons are left out, and whether the crystal can be so doped or so heated isn't calculated."], "caution": "Some of these results are doubtful; see the notes after them.", "structure": {"cell": {"a": 4.115, "c": 12.682}, "sites": [["K", "2b", "1/3", "2/3", 0], ["Sn", "2a", 0, 0, 0.2181], ["As", "2b", "1/3", "2/3", 0.3221]], "relaxed_in": "r²SCAN+rVV10", "starting_structure": "a measured one from the Crystallography Open Database"}, "values": {"net_doping_per_cm3": [1e+18, 1e+19, 1e+20, 1e+21], "seebeck_coefficient_microvolt_per_K": {"300 K": [427, 238, 89, 16], "600 K": [528, 332, 152, 37], "900 K": [531, 386, 198, 60]}, "seebeck_coefficient_with_scattering_by_density_of_states_microvolt_per_K": {"300 K": [366, 175, 55, -2], "600 K": [464, 270, 103, 5], "900 K": [261, 322, 144, 15]}, "seebeck_coefficient_by_axis_microvolt_per_K": {"a": {"300 K": [432, 244, 103, 28], "600 K": [546, 351, 173, 57], "900 K": [425, 410, 225, 87]}, "c": {"300 K": [426, 237, 85, 11], "600 K": [523, 327, 147, 29], "900 K": [562, 379, 191, 48]}}, "conductivity_over_relaxation_time_1e18_per_ohm_m_s": {"300 K": [0.078, 0.76, 6.6, 41], "600 K": [0.067, 0.66, 6.1, 40], "900 K": [0.063, 0.59, 5.6, 38]}, "conductivity_over_relaxation_time_by_axis_1e18_per_ohm_m_s": {"a": {"300 K": [0.02, 0.19, 1.8, 18], "600 K": [0.019, 0.19, 1.8, 18], "900 K": [0.021, 0.18, 1.8, 18]}, "c": {"300 K": [0.19, 1.9, 16, 88], "600 K": [0.16, 1.6, 15, 84], "900 K": [0.15, 1.4, 13, 80]}}, "undoped_seebeck_coefficient_microvolt_per_K": {"600 K": -373, "900 K": -244}, "undoped_seebeck_coefficient_with_scattering_by_density_of_states_microvolt_per_K": {"600 K": -710, "900 K": -458}, "undoped_seebeck_coefficient_by_axis_microvolt_per_K": {"a": {"600 K": -731, "900 K": -560}, "c": {"600 K": 211, "900 K": 244}}, "undoped_conductivity_over_relaxation_time_1e18_per_ohm_m_s": {"600 K": 0.00076, "900 K": 0.025}, "undoped_conductivity_over_relaxation_time_by_axis_1e18_per_ohm_m_s": {"a": {"600 K": 0.0007, "900 K": 0.022}, "c": {"600 K": 0.00086, "900 K": 0.029}}, "undoped_carriers_of_each_sign_per_cm3": {"600 K": 3000000000000000.0, "900 K": 1.3e+17}, "fermi_level_below_the_valence_band_top_eV": {"300 K": [-0.07, 0.0, 0.11, 0.44], "600 K": [-0.19, -0.07, 0.08, 0.43], "900 K": [-0.34, -0.16, 0.04, 0.41]}, "conductivity_mass_in_electron_masses": {"300 K": [0.36, 0.37, 0.43, 0.68], "600 K": [0.42, 0.42, 0.46, 0.7], "900 K": [0.47, 0.48, 0.51, 0.73]}, "seebeck_mass_in_electron_masses": {"300 K": [0.6, 0.61, 0.67, null], "600 K": [0.65, 0.66, 0.67, 0.63], "900 K": [0.67, 0.67, 0.68, 0.68]}, "highest_power_factor_over_relaxation_time_1e10_W_per_m_K2_s": {"300 K": 5.8, "600 K": 14, "900 K": 23}, "doping_at_that_power_factor_per_cm3": {"300 K": 5e+19, "600 K": 1e+20, "900 K": 2e+20}, "seebeck_coefficient_at_that_power_factor_microvolt_per_K": {"300 K": 130, "600 K": 150, "900 K": 154}, "gap_of_these_bands_eV": 0.87}, "ground_state": {"method": "r²SCAN+rVV10", "program": "dft", "energy_above_hull_meV_per_atom": 0, "magnetic_order": "none"}, "notes_on_the_results": {"notes": ["The bands are r²SCAN's, corrected by a fit to HSE06's own levels at 40 k-points. Near the edges the fit misses a point that is left out of it by about 2 meV, on average.", "The bands have a gap of 0.87 eV, against a gap of 0.71 eV in r²SCAN with spin–orbit coupling.", "The sums count the calculated bands' states within 1.2 eV of the band edges, with BoltzTraP2's limit on the Fermi function's argument (fd._FD_XMAX) set to 60. For the second set, our script finds the mean squared velocity at each energy in bins of 0.005 meV, on up to eight randomly shifted k-meshes.", "BoltzTraP2 interpolated the bands from 331 k-points that symmetry leaves distinct, and misses further points near the edges by about 1 meV. The crystal's lattice planes lie up to 12.7 Å apart, so each k-point near a band edge was put on a line of 12 across the zone, at right angles to those planes. As a check, the sums were repeated with lines of half as many, and with a Fourier series that is smoother from one line to the next, each time with other random shifts. That changes the given tables of Seebeck coefficients and conductivities by 3% or less, with a coefficient's size taken as at least 86 μV/K and at most 500. Any that it changes by over 5%, or doesn't give, is null, as is an axis's coefficient wherever its conductivity is. So is any mass or power factor that rests on one, or itself changes by over 10%, or whose best doping isn't settled.", "The undoped crystal's own electrons and holes change the coefficient by 10 μV/K or more up to 10¹⁸ per cm³ at 900 K, and the second set's often at heavier doping and lower temperature too. Those values hang on the gap, and on giving electrons and holes the same relaxation time.", "The undoped values hang on the gap, and the coefficient above all on the assumption that electrons and holes have the same relaxation time. At 600 K they hold only for a perfect crystal, since a real one's defects can outnumber so few carriers. At 300 K so few carriers cross the gap that they aren't given.", "The remaining notes are on the crystal's structure and ground state.", "At its size, the gap in r²SCAN+rVV10 is typically 20 to 40% too narrow, by our tests, and can be under half the real one."]}, "run_times": {"this_property": ["r²SCAN single point, 2 runs (6 atoms): 7 s (72 k-points) and 8 s (243 k-points) on 4 vCPUs (AMD EPYC).", "r²SCAN single point with band energies, 2 runs (6 atoms, 192 k-points): 9 s (bands at 13 k-points) and 16 s (bands at 87 k-points) on 4 vCPUs (AMD EPYC).", "r²SCAN+SOC single point with band energies, 3 runs (6 atoms, 147 k-points): from 8 s (bands at 24 k-points) to 17 s (bands at 86 k-points) on 16 vCPUs (AMD EPYC), summing to 36 s.", "r²SCAN+SOC single point with band energies, 2 runs (6 atoms, 147 k-points): 15 s (bands at 13 k-points) and 16 s (bands at 10 k-points) on 4 vCPUs (AMD EPYC).", "Gaussian-process model of a hybrid's correction to the bands, 3 runs: 1 s each on 4 vCPUs (Intel Xeon), summing to 3 s.", "HSE06+SOC single point with band energies, 2 runs (6 atoms, 50 k-points, light settings): 2.4 min (bands at 12 k-points) and 2.4 min (bands at 18 k-points) on 16 vCPUs (AMD EPYC).", "r²SCAN+SOC single point with band energies, 2 runs (6 atoms, 147 k-points, bands at 103 k-points): 21 to 23 s each on 16 vCPUs (Intel Xeon).", "BoltzTraP2, band interpolation and Boltzmann transport, 3 runs (6 atoms, 14 bands): from 31 s to 44 s (both of those: 331 irreducible k-points) on 4 vCPUs (AMD EPYC), summing to 1.9 min.", "Together these used 1.8 vCPU-hours."]}}